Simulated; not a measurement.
{"formula": "BeO", "space_group": "P6_3mc", "property": "an insulator's optical gap, which is its quasiparticle gap less the exciton's binding", "method": {"name": "G₀W₀ with the Bethe–Salpeter equation, starting from the crystal as relaxed in r²SCAN", "program": "dft", "as_run": ["Optical gap by G₀W₀ and the Bethe–Salpeter equation, in the DFT code, from r²SCAN's states on its structure from r²SCAN. Spin–orbit coupling, phonons and the ions' screening are left out."], "by_quantity": ["optical gap: G₀W₀ and the Bethe–Salpeter equation, for the lowest exciton, which may be dark or indirect"], "in_general": "The lowest singlet exciton's binding energy is taken off G₀W₀'s gap from r²SCAN, which copper can make 1 eV too low. Spin–orbit coupling, phonons and the ions' screening are left out. The result missed 45 measured optical gaps above 3 eV by 0.4 eV on average, against HSE06's 0.8. It was 0.3 eV too high in d⁰ and f⁰ oxides under 5 eV, probably partly because our basis is incomplete, and averaged 0.3 too low above 5 eV. The DFT code calculates the quasiparticle levels and solves the equation. Our own scripts extrapolate both in k-points and basis, subtract the binding from the gap, and use the Wannier–Mott formula for an exciton that is too wide.", "caveats": ["No parameter was fitted to measurement, but r²SCAN is G₀W₀'s usual start here because it came nearest to measured gaps in tests, which may have included this crystal."]}, "notes": ["Optical gap by G₀W₀ and the Bethe–Salpeter equation, in the DFT code, from r²SCAN's states on its structure from r²SCAN. Spin–orbit coupling, phonons and the ions' screening are left out."], "structure": {"cell": {"a": 2.69, "c": 4.37}, "sites": [["Be", "2b", "1/3", "2/3", 0], ["O", "2b", "1/3", "2/3", 0.3777]], "relaxed_in": "r²SCAN", "starting_structure": "a measured one from the Crystallography Open Database"}, "values": {"optical_gap_by_G₀W₀_and_the_Bethe–Salpeter_equation_in_eV": 10.47, "energy_of_the_lowest_direct_exciton_by_G₀W₀_and_the_Bethe–Salpeter_equation_in_eV": 10.47, "excess_of_the_least_direct_gap_over_the_band_gap_by_G₀W₀_before_the_exciton_in_eV": 0, "binding_energy_of_the_exciton_that_the_optical_gap_counts_in_eV": 0.71, "band_gap_by_G₀W₀_before_the_exciton_in_eV": 11.18, "is_found_to_have_a_dark_or_weak_lowest_exciton_with_no_bright_line_within_0.4_eV_(counted_as_no_if_its_brightness_isn't_calculated)": false}, "notes_on_the_results": {"notes": ["Band gap by G₀W₀: 11.18 eV, direct, at Γ.", "On r²SCAN's bands, all moved by one shift, the equation binds the lowest singlet exciton by 0.74 eV below the least direct gap, with an electronic permittivity of 2.72 in the random-phase approximation, after numerical corrections to the 0.76 and 0.72 eV that meshes of 486 and 1152 k-points give. On G₀W₀'s own levels, by a run on a coarse mesh, that becomes 0.71 eV.", "The lowest singlet is bright.", "Optical gap: 10.47 eV, with a numerical error of about 0.07 eV."], "on_the_method": {"uncertainty_of_the_calculation": {"optical gap": "0.07 eV"}}}, "run_times": {"this_calculation": ["G₀W₀@r²SCAN quasiparticle energies with their ground state, 6 runs (4 atoms): from 2 s (18 k-points, 70 bands, 100 eV screening cutoff) to 3.9 min (18 k-points, 924 bands, 600 eV screening cutoff) on 4 vCPUs (Intel Xeon), summing to 5.9 min.", "r²SCAN single point with band energies, 3 runs (4 atoms): from 1 s (486 k-points, bands at 37 k-points) to 6 s (1,764 k-points, bands at 48 k-points) on 4 vCPUs (Intel Xeon), summing to 9 s.", "r²SCAN DFPT permittivity and Born charges with their ground state (4 atoms, 486 k-points): 10 s on 4 vCPUs (Intel Xeon).", "BSE@r²SCAN singlet and triplet excitons with their ground state and RPA screening, 5 runs (4 atoms): from 3 s (245 k-points, 5 valence and 1 conduction band, 22 empty bands in the screening, 50 eV screening cutoff) to 32 s (245 k-points, 6 valence and 8 conduction bands, 72 empty bands in the screening, 110 eV screening cutoff) on 16 vCPUs (AMD EPYC), summing to 80 s.", "BSE@G₀W₀@r²SCAN singlet exciton with its quasiparticle energies and ground state (4 atoms, 486 k-points, 5 valence and 1 conduction band, 62 empty bands in the screening, 100 eV screening cutoff): 99 s on 16 vCPUs (AMD EPYC).", "Together these used 73 vCPU-minutes."]}}